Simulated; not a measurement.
{"formula": "CePdP", "space_group": "P6_3/mmc", "property": "electric field gradients and quadrupole couplings", "method": {"name": "r²SCAN", "program": "dft", "known_error": "In our tests on 74 crystals, none a known magnet or with a U, 83 quadrupole couplings lay typically 10% from the measured ones, but small ones can be far off, and in four salts with nearly degenerate d orbitals Fe's Mössbauer splittings were mostly 1.6 to 3 times too large."}, "notes": ["The gradients are for atoms at rest. Vzz is the tensor's principal value of largest size.", "Spin–orbit coupling is left out, which can move the gradients at and beside Ce. In our tests it moved some heavy elements' by next to nothing, and Bi's in Bi₂Se₃ by over half.", "The gradients are those of the magnetic state, whose order, uneven filling of the orbitals or slight distortion can give a site a gradient or an asymmetry that the structure's symmetry forbids. Where it makes a site's atoms differ, the largest is given.", "The remaining notes are on the crystal's structure and ground state.", "r²SCAN leaves the 4f electron of trivalent Ce at the Fermi level, which can make an insulator a metal. A partly filled 4f shell has several states in r²SCAN, and a calculation can end in one that is up to 0.1 eV per atom above the lowest.", "r²SCAN can give a metal moments that are too large, or that the real one lacks, and can choose the wrong order."], "caution": "The crystal's structure or ground state is in some doubt; see the notes after the results.", "structure": {"cell": {"a": 4.249, "c": 7.847}, "sites": [["Ce", "2a", 0, 0, 0], ["Pd", "2c", "1/3", "2/3", 0.25], ["P", "2d", "1/3", "2/3", 0.75]], "relaxed_in": "r²SCAN", "starting_structure": "a calculated one from the Materials Project"}, "values": {"sites": {"Ce": {"Vzz_1e21_V_per_m2": null}, "Pd": {"Vzz_1e21_V_per_m2": null}, "P": {"Vzz_1e21_V_per_m2": -3.55, "asymmetry": 0.0, "Vzz_axis": "along c"}}}, "ground_state": {"method": "r²SCAN", "program": "dft", "energy_above_hull_meV_per_atom": 0, "magnetic_order": "ferromagnetic", "kind_of_order_is_decided_in_this_method": false}, "notes_on_the_results": {"notes": ["In 10²¹ V/m², Vzz comes out as −1.35 (asymmetry 0.00) at Ce. That isn't given as a value, since the f shell may be partly filled, and this calculation can't be relied on for which of its orbitals are filled.", "In 10²¹ V/m², Vzz comes out as +20.5 (asymmetry 0.00) at Pd. That isn't given as a value, since it's what is left of large parts that cancel, on which our codes have disagreed.", "By Löwdin's projections, P's p orbital along the axis of Vzz holds 1.40 electrons, and the two across it 1.28 each on average. These counts move charge from anions to cations, so they compare only between sites with like neighbours, and to about 0.03 electron. In our tests an imbalance of under 0.2 electron followed the gradient poorly.", "The remaining notes are on the crystal's structure and ground state.", "The magnetic order is undecided, since the lowest states are too close to rank with confidence."]}, "run_times": {"this_property": ["r²SCAN single point with electric field gradients (6 atoms, 3,971 k-points, spin-polarised): 2.2 min on 16 vCPUs (AMD EPYC).", "r²SCAN single point with electric field gradients (6 atoms, 1,800 k-points, spin-polarised): 4.3 min on 4 vCPUs (AMD EPYC).", "r²SCAN single point (6 atoms, 1,152 k-points, spin-polarised): 3.0 min on 4 vCPUs (AMD EPYC).", "Together these used 65 vCPU-minutes."]}}